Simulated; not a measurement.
{"formula": "Sr0.083Ca0.917Ta2O6", "space_group": "Pnma", "property": "random alloy", "of": {"alloy": "Sr1-xCaxTa2O6", "x": 0.917}, "method": {"name": "r²SCAN on a special quasirandom cell of 108 atoms, at 0 K and without the entropy of mixing; the gap is HSE06's without spin–orbit coupling, self-consistent on one k-point, plus what a dense mesh adds in the end members, and with degenerate band edges averaged", "program": "The DFT code, and icet 4.0 for the arrangement"}, "notes": ["A point with no name holds a band edge of an end member, and in the alloy may lie on a valley's slope.", "The gap with spin–orbit coupling is HSE06's, less the 0.03 eV that the coupling takes from the end members' gaps in r²SCAN, in proportion.", "In our tests two codes' mixing energies differed by up to 1.3 meV per atom, which here would be 0.15 eV in the interaction parameter.", "The cell holds a single Sr atom, so it shows an isolated impurity and no clusters.", "The distances are means over each shared site's 8 nearest atoms.", "The formation energy is relative to fcc Ca, fcc Sr (ferromagnetic in r²SCAN, unlike the real metal; the moments lower that metal by about 8 meV per Sr atom), bcc Ta and O₂ molecules.", "Coordinates of k are in the reciprocal axes of the conventional cell."], "caution": "Some of these results are doubtful; see the notes after them.", "structure": {"cell": {"a": 11.094, "b": 7.517, "c": 5.384}, "sites": [[{"Sr": 0.083, "Ca": 0.917}, "4c", 0.0415, 0.25, 0.0415], ["Ta", "8d", 0.1413, 0.5055, 0.5374], ["O", "4c", 0.1449, 0.25, 0.4494], ["O", "4c", 0.3773, 0.25, 0.1605], ["O", "8d", 0.024, 0.5398, 0.2719], ["O", "8d", 0.2125, 0.06, 0.8689]], "relaxed_in": "r²SCAN", "starting_structure": "one between the relaxed SrTa2O6 and CaTa2O6, both begun in the structure of SrTa2O6, which is a measured one from the Crystallography Open Database"}, "values": {"band_gap_eV": 5.13, "band_gap_with_spin_orbit_eV": 5.1, "gap_type": null, "valence_top_at": "Γ", "conduction_bottom_at": "Γ", "gaps_to_the_conduction_edge_at_other_points_eV": {"near k = (0, 0.25, 0)": 5.35}, "bowing_at_this_x_eV": 0.04, "end_members_gaps_in_this_structure_eV": {"SrTa2O6": 4.86, "CaTa2O6": 5.15}, "mixing_energy_meV_per_atom": 1.5, "interaction_parameter_eV_per_shared_site": 0.171, "formation_energy_eV_per_atom": -3.289, "density_g_per_cm3": 7.42, "volume_Å3_per_atom": 12.47, "volume_above_vegards_law_percent": 0.0, "mean_nearest_neighbour_distances_Å": {"Sr–O": 2.54, "Ca–O": 2.48}}, "ground_state": {"method": "r²SCAN", "program": "dft", "energy_above_hull_meV_per_atom": 1}, "notes_on_the_results": {"notes": ["The direct and indirect gaps are too close to tell which is the smaller.", "The structure is the supercell's average, in SrTa2O6's symmetry, and the atoms lie up to 0.08 Å from its sites. A learned potential took the relaxation's first steps, and DFT finished it."], "on_the_method": {"known_error": "In our tests on 35 oxides of early transition metals to which it gave over 4 eV, HSE06's gap was always wider than the measured one, mostly an edge of absorption, by 1.0 eV on average."}}, "run_times": {"this_property": ["The learned potential PET-MAD, first guess at the structure, which DFT may not use, 2 runs (36 atoms): 10 to 13 s each on 4 vCPUs (AMD EPYC).", "r²SCAN single point, 2 runs (36 atoms): 14 s (24 k-points, spin-polarised) and 14 s (90 k-points) on 16 vCPUs (AMD EPYC).", "r²SCAN single point (36 atoms, 18 k-points): 17 s on 4 vCPUs (AMD EPYC).", "r²SCAN relaxation (36 atoms, 24 k-points, 6 steps): 14 s on 16 vCPUs (AMD EPYC).", "r²SCAN single point with band energies (36 atoms, 24 k-points, bands at 58 k-points): 22 s on 16 vCPUs (AMD EPYC).", "r²SCAN single point with band energies (36 atoms, 24 k-points, bands at 4 k-points): 21 s on 4 vCPUs (AMD EPYC).", "r²SCAN+SOC single point with band energies (36 atoms, 18 k-points, bands at 12 k-points): 21 s on 16 vCPUs (AMD EPYC).", "r²SCAN single point, 3 runs (36 atoms, 24 k-points): from 27 s to 38 s (spin-polarised) on 4 vCPUs (AMD EPYC), summing to 94 s.", "r²SCAN single point, 2 runs (36 atoms): 12 s (24 k-points, spin-polarised) and 13 s (96 k-points) on 16 vCPUs.", "r²SCAN relaxation, 3 runs: from 13 s (36 atoms, 18 k-points, 6 steps) to 54 s (108 atoms, 2×2×2 k-mesh, 4 steps) on 16 vCPUs (AMD EPYC), summing to 81 s.", "r²SCAN single point with band energies, 3 runs: from 13 s (36 atoms, 24 k-points, bands at 11 k-points) to 21 s (36 atoms, 24 k-points, bands at 57 k-points) on 16 vCPUs, summing to 52 s.", "r²SCAN single point with band energies, 2 runs (36 atoms, 3 k-points, bands at 2 k-points): 12 to 13 s each on 4 vCPUs (AMD EPYC).", "The learned potential PET-MAD, relaxations of the shaken end members, with the choice of their supercell (108 atoms): 70 s on 4 vCPUs (AMD EPYC).", "HSE06 single point with band energies, 4 runs (36 atoms, bands at 2 k-points): from 30 s (18 k-points) to 43 s (3 k-points) on 16 vCPUs, summing to 2.3 min.", "icet and the learned potential PET-MAD, search for a special quasirandom structure, and its relaxation to start DFT from (108 atoms): 44 s on 4 vCPUs (AMD EPYC).", "r²SCAN+SOC single point with band energies, 2 runs (36 atoms, 3 k-points, bands at 2 k-points): 10 to 13 s each on 16 vCPUs (AMD EPYC).", "HSE06 single point with unfolded bands (108 atoms, 1 k-point, bands at 2 k-points): 17 min on 16 vCPUs (AMD EPYC).", "Together these used 6.6 vCPU-hours.", "Of these, the runs added for a random alloy's supercell (methods run: a learned potential, r²SCAN, HSE06, r²SCAN+SOC) used 6.5 vCPU-hours.", "A calculation may also rest on runs that weren't added for it.", "Its runs, timed or not, include those on its pure end members."]}}